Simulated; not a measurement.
{"film": "amorphous In–Ga–Zn oxide (In:Ga:Zn = 4:1:1)", "defect": "one added H", "method": "Plane-wave PAW DFT in VASP 6.6.1, with the potentials In_d, Ga_d_GW, Zn, O and H, at 450 eV, in a periodic amorphous cell of about 72 metal atoms, made self-consistent at the one k-point (¼, ¼, ¼). Each run begins with a rough one in PBEsol, which in a charged cell gives a BRMIX warning, as it starts from neutral atoms. Every run is a single point at a structure that r²SCAN relaxed in our DFT code, in a cell that a learned potential had quenched. A defect's structure is a minimum from a search about one site. It needn't be the lowest there, nor its charge the stable one. The cell has one defect for about 100 O, and a uniform background cancels any charge. Its O are matched to the perfect film's by the least movement, which also names any vacant site, and a distance from the defect is from the nearest of that site and its H. The O K edge is the absorption of X-rays by one O's 1s electron, in the dipole approximation, as the mean of three polarisations. The cell is made self-consistent, without spin, with a whole 1s electron or half of one taken from that O and from the cell, in the meta-GGA r²SCAN or LAK. With that density held, the empty levels are found at four special k-points. A line's energy is its level, plus the cost in total energy of the whole hole in the same functional, plus one constant for each method, which puts crystalline ZnO's highest peak at 537.6 eV, the median of seven published spectra, which span 1.1 eV. Lines are Gaussians, 1 eV wide at half height, and there are no vibrations or excitations of a second electron. Everything is for 528 to 548 eV. The edge is where the cross-section first reaches 0.25 Mb, the mean energy is weighted by it, and a peak is a maximum that stands out by 3% of the highest. An initial-state shift is the depth of r²SCAN's 1s level with no hole, less the mean in the perfect cell. For that, the levels of the half of the atoms that lie furthest from the defect are aligned with the perfect cell's. The O is the hydroxyl's, or at a vacancy the one within 4 Å whose level the vacancy changes most, up or down. It's compared with the O at the same site of the perfect film. A film's spectrum would be the mean over all its O. The initial-state shifts aren't corrected for the charged defect's periodic images or background. In, Ga and Zn count as bonded to O within 2.65, 2.35 and 2.5 Å, and to H within 2.45, 2.2 and 2.25, and H to O within 1.3.", "film's_making": "The film is modelled by 7 cubic, periodic and stoichiometric cells of 174 atoms, with no surface and no hydrogen of their own. A learned potential cooled each from a melt, at 10 K/ps from 1,900 to 700 K, at no pressure. 1 more of this film's cells was dropped for beginning to crystallise. r²SCAN relaxed the cells to zero pressure, though a cube keeps a shear stress of about 1 GPa, and aged them: it put a vacancy (neutral, and +2) or a proton at each O, or a hydride beside each metal atom, relaxed, undid that and relaxed again, and kept any form that was over 0.04 eV lower with no O–O or metal–metal bond. A wider search can still find lower ones. A sputtered or ALD film isn't made so, and its structure may differ.", "known_errors": "At three sites in r²SCAN with a whole hole, a 3×3×3 mesh in place of the four k-points changed the cross-section by 1% on average, and moved the edge and peaks by at most 0.1 eV, though a faint peak can come or go. No larger cell was tried, and no second code has repeated a spectrum.", "lab_check": "Six measured peaks of crystalline β-Ga₂O₃, In₂O₃ and Mg(OH)₂ were compared with our nearest ones. On the scale that we had fixed beforehand, from the highest peaks of ZnO and MgO, r²SCAN's with a whole hole were 1.0 eV off on average, or 30% of the peaks' spacing, which misses our bar of 15%. That matched different peaks of MgO, so after seeing the spectra we set the scale here on ZnO alone. On it the miss is 0.5 eV (15%) with a whole hole in either functional, which is no fresh test. Half a hole does as well on the oxides, but gives no separate first peak in the hydroxide. The heights weren't checked, and we found no measured spectrum of a film like these or of a defect.", "series": "O K edges: added H atoms in amorphous In–Ga–Zn oxide (In:Ga:Zn = 4:1:1)", "cell": {"name": "cell 1, site 98", "atoms_with_no_defect": "In48 Ga12 Zn12 O102", "side_Å": 13.16, "film's_density_g/cm³": 6.37}, "charge": "+1", "hydrogen_is": "a hydroxyl", "atoms_within_4_Å_of_the_defect_or_described_below,_by_their_numbers_in_this_cell,_xyz_in_Å": "H 174: 0.00 0.00 0.00; O 106: 0.04 0.94 -0.30; O 143: -0.49 -1.63 0.39; O 120: 1.02 0.78 2.24; In 0: -0.45 0.99 -2.35; In 19: 1.78 1.79 0.63; In 20: -1.78 -0.92 1.84; O 117: -1.46 -0.84 -2.59; In 12: -1.37 -2.53 -1.38; O 124: -3.05 0.44 0.89; O 98: -2.30 1.76 -1.58; O 82: 1.96 -2.07 1.97; O 81: 3.42 0.71 -0.16; In 23: -2.45 2.46 0.47; O 93: 1.48 1.09 -3.05; In 14: 0.60 -3.44 0.96; In 7: -3.46 -0.03 -1.27; In 17: 3.46 -1.41 0.62; O 78: 1.76 3.55 -0.38; O 169: -3.36 -2.03 -0.72", "about_this_form": ["This form is a minimum in r²SCAN, but not in HSE06. Relaxing it in HSE06 in our DFT code led to another structure, with a move of 0.7 Å and a formation energy about 0.1 eV lower. All values here, HSE06's included, are at r²SCAN's structure."], "O": "atom 106", "is": "a hydroxyl's O", "neighbours_(and_how_many_O_each_metal_has)": "In at 2.11 Å (5 O), In at 2.15 Å (5 O); H at 0.990 Å", "from_the_defect_Å": 0.99, "in_the_perfect_film": "In at 2.06 Å (5 O), In at 2.09 Å (5 O), In at 2.11 Å (5 O)", "moved_from_there_Å": 0.42, "initial-state_shift_in_r²SCAN_eV": 0.41, "of_which_the_change_from_the_perfect_film_eV": 0.87, "absorption_in_the_perfect_film": {"cross-section_in_Mb_at_every_0.5_eV_from_528_eV": {"r²SCAN, whole hole": "0.00 0.00 0.00 0.00 0.02 0.07 0.21 0.43 0.60 0.73 0.80 0.77 0.72 0.69 0.67 0.62 0.53 0.49 0.56 0.66 0.72 0.71 0.70 0.68 0.59 0.50 0.45 0.43 0.41 0.38 0.37 0.39 0.39 0.36 0.32 0.29 0.29 0.29 0.30 0.34 0.37", "r²SCAN, half a hole": "0.00 0.00 0.00 0.02 0.05 0.14 0.28 0.43 0.58 0.72 0.82 0.84 0.78 0.74 0.76 0.73 0.63 0.62 0.70 0.79 0.83 0.82 0.86 0.83 0.73 0.64 0.59 0.53 0.47 0.46 0.48 0.50 0.47 0.41 0.36 0.34 0.34 0.33 0.36 0.39 0.39", "LAK, whole hole": "0.00 0.00 0.00 0.00 0.02 0.09 0.25 0.47 0.60 0.72 0.76 0.74 0.72 0.69 0.67 0.61 0.50 0.46 0.55 0.65 0.70 0.68 0.66 0.64 0.55 0.48 0.44 0.44 0.41 0.38 0.37 0.39 0.38 0.34 0.31 0.28 0.28 0.28 0.29 0.33 0.36"}, "peaks_in_eV_(and_Mb)": {"r²SCAN, whole hole": "533.0 (0.80), 538.2 (0.72)", "r²SCAN, half a hole": "533.3 (0.85), 539.1 (0.86), 543.4 (0.50)", "LAK, whole hole": "532.9 (0.76), 538.1 (0.70)"}, "edge_eV": {"r²SCAN, whole hole": 531.1, "r²SCAN, half a hole": 530.9, "LAK, whole hole": 531.0}, "mean_energy_eV": {"r²SCAN, whole hole": 538.28, "r²SCAN, half a hole": 538.42, "LAK, whole hole": 538.22}}, "absorption_with_the_defect": {"cross-section_in_Mb_at_every_0.5_eV_from_528_eV": {"r²SCAN, whole hole": "0.00 0.00 0.00 0.00 0.00 0.00 0.00 0.01 0.05 0.16 0.33 0.47 0.57 0.58 0.56 0.60 0.67 0.77 0.90 0.94 1.01 1.25 1.37 1.11 0.84 0.72 0.66 0.61 0.55 0.44 0.36 0.34 0.35 0.37 0.40 0.41 0.37 0.34 0.31 0.30 0.31", "r²SCAN, half a hole": "0.00 0.00 0.00 0.00 0.00 0.00 0.01 0.04 0.10 0.21 0.33 0.45 0.53 0.54 0.54 0.53 0.56 0.66 0.69 0.60 0.62 0.83 1.10 1.22 1.26 1.30 1.19 1.09 0.97 0.72 0.52 0.46 0.44 0.48 0.52 0.49 0.44 0.40 0.37 0.35 0.37", "LAK, whole hole": "0.00 0.00 0.00 0.00 0.00 0.00 0.00 0.01 0.05 0.15 0.32 0.46 0.57 0.60 0.57 0.62 0.68 0.77 0.89 0.99 1.05 1.18 1.26 1.05 0.81 0.69 0.62 0.58 0.54 0.47 0.39 0.35 0.36 0.36 0.39 0.40 0.37 0.34 0.31 0.30 0.31"}, "peaks_in_eV_(and_Mb)": {"r²SCAN, whole hole": "538.9 (1.38), 545.3 (0.41)", "r²SCAN, half a hole": "536.8 (0.70), 540.4 (1.30), 545.0 (0.52)", "LAK, whole hole": "538.9 (1.26), 545.4 (0.40)"}, "edge_eV": {"r²SCAN, whole hole": 532.78, "r²SCAN, half a hole": 532.66, "LAK, whole hole": 532.81}, "mean_energy_eV": {"r²SCAN, whole hole": 539.39, "r²SCAN, half a hole": 540.0, "LAK, whole hole": 539.39}}, "change_from_the_perfect_film_eV": {"edge": {"r²SCAN, whole hole": 1.68, "r²SCAN, half a hole": 1.76, "LAK, whole hole": 1.8}, "mean energy": {"r²SCAN, whole hole": 1.11, "r²SCAN, half a hole": 1.58, "LAK, whole hole": 1.17}}, "run_times": ["r²SCAN ground state, with core levels and field gradients, in VASP, 2 runs (174 to 175 atoms): 475 to 758 s each on 16 vCPUs (AMD EPYC, Intel Xeon).", "r²SCAN single point with a core hole, and its absorption at that density, in VASP, 2 runs (174 to 175 atoms): 1,965 to 2,407 s each on 16 vCPUs (Intel Xeon).", "r²SCAN single point with half a core hole, and its absorption at that density, in VASP, 2 runs (174 to 175 atoms): 1,971 to 2,595 s each on 16 vCPUs (AMD EPYC, Intel Xeon).", "LAK single point with a core hole, and its absorption at that density, in VASP, 2 runs (174 to 175 atoms): 1,896 to 2,137 s each on 16 vCPUs (AMD EPYC).", "LAK ground state, with core levels and field gradients, in VASP, 2 runs (174 to 175 atoms): 956 to 1,079 s each on 16 vCPUs (AMD EPYC)."]}